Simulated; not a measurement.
{"property": "hyperfine couplings of a paramagnetic defect, as ESR and ENDOR would see them", "host": "silicon", "formula": "Si", "defect": "Ge on a site of Si next to an interstitial Si", "symbol": "Ge_Si–Si_i", "charge": -1, "spin_S": "1/2", "method": "Every coupling is calculated by DFT, and not measured, in the plane-wave PAW program VASP 6.6.1 (a patched build), with the tensors as in Szász, Hornos, Marsman and Gali (Phys. Rev. B 88, 075202). Each is under its method's name: the screened hybrid HSE06; DD-PBE0, an unscreened hybrid with a share of 1/ε∞ = 0.089 of exact exchange (with ε∞ from HSE06 in our DFT code); the meta-GGA r²SCAN; or the GGA PBEsol. With less exact exchange a trapped carrier tends to spread further. The cell has 216 sites, on r²SCAN's lattice from our DFT code, with the Γ point alone, a cutoff of 280 eV and the PAW files Ge_GW and Si_GW. The starting structure and the spin came from an earlier search over sites, shapes and spins, in r²SCAN and HSE06 in our DFT code. HSE06 relaxed it at that spin, aiming at forces under 0.05 eV/Å. Each method was then made self-consistent at that one structure and spin, from HSE06's orbitals. To show the one k-point's error, which is probably smaller in the hybrids, PBEsol was also run on a 2×2×2 Monkhorst–Pack mesh. It leaves out the frozen core's polarisation at Ge and Si. No quadrupole coupling is given for Ge, as the field gradient there depends too much on the PAW file or on spin–orbit coupling. The calculation is scalar-relativistic, with no spin–orbit coupling, and so has no g shift and no orbital term. It has no vibrations either. Nuclear spins, moments and abundances are from EasySpin's table, after Stone (IAEA INDC(NDS)-0658 and 0650).", "lab_check": "For nuclei other than transition-metal guests' own, the method passed its check against 73 measured couplings of 45 centres: HSE06's median error in a coupling's size was 7%, with 65 within 30%. DD-PBE0's was 7%, r²SCAN's 10% and PBEsol's 19%. HSE06's median error in 16 measured quadrupole couplings' sizes was 8%, and 58 of 71 centres had the point group of their source's model. Signs weren't checked, and many of the measured values were read from abstracts or from others' tables. Another 8 measured centres have no finished calculation.", "known_error": "In tests in HSE06 on a few centres, the largest coupling of the atom with the most spin changed by up to 7% in a cell twice as large (5 centres, in SiC, AlN, Si₃N₄ and HfO₂), by up to 3% with a higher cutoff and finer grids (9 centres), and by under 1% when relaxed further (10). In the first two of those tests, weaker couplings changed by up to 11% and 6%. All of those were at the Γ point. For five more centres in smaller cells of InGaZnO₄, In₂O₃ and ZnO, three of them at a mean-value point, the higher cutoff and finer grids changed none by over 4%. In narrower gaps the spin reaches further, and the errors are larger: for Se⁺ in Si, in PBEsol, 512 sites on a mesh changed the nearest Si's coupling by about 20%, and a weaker one by over a factor of two. Each PAW file was tested on a few small radicals or free ions, against all-electron X2C in PySCF in the same functional, with the coupling's operator by our own code. Each isotope below has VASP's error in a for the worst test with s-like spin, and for the worst with pure p or d spin, whose a comes from polarisation alone, where there was such a test. Those errors are percentages of the all-electron HSE06 value, and a positive one lies on the side away from zero. With p or d spin, much of r²SCAN's and PBEsol's difference from HSE06 in a is this error in the core's treatment, so b and the atoms' spins compare the functionals more fairly. The field gradients weren't tested in that way. Quadrupole couplings of B, Zn, Ga, Ge and In may be somewhat off. Searching 61 defects again, with three times the random moves, found a lower state at 7 of their 183 stable charges (4%).", "definitions": "Couplings are for H = S·A·I, with the state's whole spin S, and include the sign of the isotope's magnetic moment. The isotropic part a is the contact term. The axial part b is half of the dipolar principal value of largest size, so an axial tensor has a + 2b along its axis and a − b across it. At g = 2, 28.0 MHz splits a line by 1 mT. Vzz is the electric field gradient's principal value of largest size, and η is |Vxx − Vyy|/|Vzz|. In the methods other than HSE06, b and Vzz are from the principal values whose axes lie nearest to HSE06's. An atom's spin is the net spin, in electrons, of all the space that is nearer to it than to any other atom, so a vacancy's is shared among its neighbours. The parts by angular momentum are those within its PAW sphere, which misses much of a diffuse orbital and can take in some of a neighbour's. Places are in Å from the defect's middle. They and the axes are in the Cartesian frame of the primitive cell below. A small v is a vacancy.", "notes": ["In HSE06 16% of the net spin lies on the half of the cell's atoms that are furthest from the defect and from its main spins, so its couplings probably depend on the cell's size.", "In PBEsol the largest coupling of the atom with the most spin differs between the one k-point and the mesh by 24% of the larger, so the other methods' values may be rough too."], "structure_in_HSE06": {"in_words": "One Ge lies between the sites, with 7 Si at 2.34 to 2.94 Å. One Si lies between the sites, with 6 Si at 2.29 to 2.95 Å and 1 Ge at 2.50 Å. A 4-fold site of Si is empty, 1.42 Å from the Ge and 1.40 Å from the Si. Those two atoms are 2.50 Å apart. A host's atom between the sites, with an empty site beside it, has sometimes just swung aside, with its bonds whole.", "atoms_as_element_x_y_z_spin": ["Ge 0.20 0.89 0.89 0.13", "Si 0.23 -0.88 -0.88 0.12", "Si -1.90 -1.47 -1.47 0.02", "Si -1.97 1.51 1.51 0.02", "Si 1.01 1.39 -1.45 0.02", "Si 1.01 -1.45 1.39 0.02", "Si -0.48 -2.80 -2.81 0.01", "Si -0.49 2.82 2.81 0.01", "Si 2.31 2.73 0.00 0.03", "Si 2.31 0.00 2.73 0.03", "Si 2.33 -2.77 -0.03 0.03", "Si 2.33 -0.03 -2.77 0.03", "Si 0.91 1.38 4.07 0.01", "Si 0.91 4.07 1.37 0.01"]}, "spin_on_all_atoms_by_element": {"HSE06": {"Ge": 0.13, "Si": 0.87}, "DD-PBE0": {"Ge": 0.11, "Si": 0.89}, "r²SCAN": {"Ge": 0.12, "Si": 0.88}, "PBEsol": {"Ge": 0.09, "Si": 0.91}, "PBEsol on the mesh": {"Ge": 0.1, "Si": 0.9}}, "isotopes": {"²⁹Si": {"I": "1/2", "γ/2π_MHz/T": -8.465, "natural_abundance_percent": 4.6832, "tests_on_radicals": {"with s-like spin": {"all_electron_a_in_HSE06_MHz": -416, "VASP's_error_percent": {"HSE06": 1, "r²SCAN": -5, "PBEsol": 2}}, "with pure p spin": {"all_electron_a_in_HSE06_MHz": -145, "VASP's_error_percent": {"HSE06": 3, "r²SCAN": -15, "PBEsol": 8}}, "VASP's_error_in_b_in_HSE06_percent": -1}}, "⁷³Ge": {"I": "9/2", "γ/2π_MHz/T": -1.49, "Q_barn": -0.19, "natural_abundance_percent": 7.73, "tests_on_radicals": {"with s-like spin": {"all_electron_a_in_HSE06_MHz": -209, "VASP's_error_percent": {"HSE06": 1, "r²SCAN": -2, "PBEsol": 1}}, "with pure p spin": {"all_electron_a_in_HSE06_MHz": -60.2, "VASP's_error_percent": {"HSE06": -3, "r²SCAN": -14, "PBEsol": 0}}, "VASP's_error_in_b_in_HSE06_percent": 1}}}, "about_the_shells": "No symmetry was imposed on the runs. The approximate point group has those of the crystal's operations that keep the nearby atoms within 0.07 Å (0.2 Å in a flexible network, if its bonds match), and the main spins and their couplings within 15%, in HSE06 or on a mesh if one was run. Spins and tensors are averaged over it, since the supercell and its k-point often have less symmetry than the defect. Where they split like nuclei by more than that, the group found is too low. A shell is the nuclei of one element that lie about as far from the defect's middle and whose principal values match within about 5% of the largest, by symmetry or by chance. Its values are their mean, and its place, neighbours and axis are those of one of them. Only the defect's own atoms, those with the most spin and the most strongly coupled are given, and none that lies nearly as close to the defect's image in the next cell. The values are for one frozen structure, whose spin can be gathered on fewer atoms than ESR finds. A real centre that hops or tunnels between like distortions shows their average, and one on another of the host's sites may differ.", "approximate_point_group": "Cs", "shells": [{"nucleus": "²⁹Si", "count": 1, "role": "the defect's own", "place_Å": "0.23 -0.88 -0.88", "from_the_nearest_atom_with_the_most_spin_Å": 2.5, "neighbours": "3 Si at 2.29 to 2.47 Å and 1 Ge at 2.50 Å", "spin_on_each_atom": {"HSE06": 0.122, "DD-PBE0": 0.107, "r²SCAN": 0.12, "PBEsol": 0.088, "PBEsol on the mesh": 0.097}, "spin_in_its_sphere_in_HSE06": {"s": 0.002, "p": 0.046, "d": 0.001}, "isotropic_a_MHz": {"HSE06": -11.3, "DD-PBE0": -7.86, "r²SCAN": -24.1, "PBEsol": -9.72, "PBEsol on the mesh": -14.3}, "axial_b_MHz": {"HSE06": -15.3, "DD-PBE0": -13.2, "r²SCAN": -15.3, "PBEsol": -10.6, "PBEsol on the mesh": -11.5}, "principal_values_in_HSE06_MHz": [-41.8, 4.39, 3.65], "axis_of_b_in_HSE06": "0.00 0.71 -0.71"}, {"nucleus": "⁷³Ge", "count": 1, "role": "the defect's own and the one with the most spin in HSE06", "place_Å": "0.20 0.89 0.89", "neighbours": "4 Si at 2.34 to 2.53 Å", "spin_on_each_atom": {"HSE06": 0.131, "DD-PBE0": 0.111, "r²SCAN": 0.123, "PBEsol": 0.09, "PBEsol on the mesh": 0.098}, "spin_in_its_sphere_in_HSE06": {"s": 0.002, "p": 0.07}, "isotropic_a_MHz": {"HSE06": 0.46, "DD-PBE0": 1.28, "r²SCAN": -0.33, "PBEsol": -0.17, "PBEsol on the mesh": -2.41}, "axial_b_MHz": {"HSE06": -7.25, "DD-PBE0": -6.17, "r²SCAN": -7.07, "PBEsol": -4.94, "PBEsol on the mesh": -5.38}, "principal_values_in_HSE06_MHz": [-14.0, 7.81, 7.61], "axis_of_b_in_HSE06": "0.00 -0.71 0.71"}, {"nucleus": "²⁹Si", "count": 2, "place_Å": "2.31 0.00 2.73", "from_the_nearest_atom_with_the_most_spin_Å": 2.94, "neighbours": "4 Si at 2.36 to 2.37 Å", "spin_on_each_atom": {"HSE06": 0.03, "DD-PBE0": 0.028, "r²SCAN": 0.03, "PBEsol": 0.025, "PBEsol on the mesh": 0.027}, "spin_in_its_sphere_in_HSE06": {"s": 0.01, "p": 0.006, "d": 0.001}, "isotropic_a_MHz": {"HSE06": -94.4, "DD-PBE0": -87.0, "r²SCAN": -91.8, "PBEsol": -78.7, "PBEsol on the mesh": -77.7}, "axial_b_MHz": {"HSE06": -2.12, "DD-PBE0": -1.86, "r²SCAN": -2.09, "PBEsol": -1.55, "PBEsol on the mesh": -1.67}, "principal_values_in_HSE06_MHz": [-98.7, -92.7, -91.9], "axis_of_b_in_HSE06": "0.53 0.69 0.50"}, {"nucleus": "²⁹Si", "count": 2, "place_Å": "2.33 -0.03 -2.77", "from_the_nearest_atom_with_the_most_spin_Å": 4.33, "neighbours": "4 Si at 2.35 to 2.36 Å", "spin_on_each_atom": {"HSE06": 0.027, "DD-PBE0": 0.025, "r²SCAN": 0.027, "PBEsol": 0.022, "PBEsol on the mesh": 0.024}, "spin_in_its_sphere_in_HSE06": {"s": 0.01, "p": 0.006, "d": 0.001}, "isotropic_a_MHz": {"HSE06": -88.8, "DD-PBE0": -81.8, "r²SCAN": -86.7, "PBEsol": -74.3, "PBEsol on the mesh": -72.7}, "axial_b_MHz": {"HSE06": -1.98, "DD-PBE0": -1.73, "r²SCAN": -1.92, "PBEsol": -1.43, "PBEsol on the mesh": -1.61}, "principal_values_in_HSE06_MHz": [-92.7, -87.1, -86.5], "axis_of_b_in_HSE06": "-0.54 0.67 0.51"}, {"nucleus": "²⁹Si", "count": 2, "place_Å": "-3.19 0.00 -2.75", "from_the_nearest_atom_with_the_most_spin_Å": 5.05, "neighbours": "4 Si at 2.34 to 2.36 Å", "spin_on_each_atom": {"HSE06": 0.009, "DD-PBE0": 0.009, "r²SCAN": 0.01, "PBEsol": 0.009, "PBEsol on the mesh": 0.01}, "spin_in_its_sphere_in_HSE06": {"s": 0.004, "p": 0.001}, "isotropic_a_MHz": {"HSE06": -38.9, "DD-PBE0": -38.6, "r²SCAN": -39.5, "PBEsol": -38.1, "PBEsol on the mesh": -31.9}, "axial_b_MHz": {"HSE06": -0.41, "DD-PBE0": -0.37, "r²SCAN": -0.42, "PBEsol": -0.32, "PBEsol on the mesh": -0.45}, "principal_values_in_HSE06_MHz": [-39.7, -38.6, -38.4], "axis_of_b_in_HSE06": "0.44 -0.57 0.70"}, {"nucleus": "²⁹Si", "count": 2, "place_Å": "-3.21 -0.02 2.75", "from_the_nearest_atom_with_the_most_spin_Å": 3.99, "neighbours": "4 Si at 2.33 to 2.35 Å", "spin_on_each_atom": {"HSE06": 0.009, "DD-PBE0": 0.009, "r²SCAN": 0.009, "PBEsol": 0.009, "PBEsol on the mesh": 0.009}, "spin_in_its_sphere_in_HSE06": {"s": 0.004, "p": 0.001}, "isotropic_a_MHz": {"HSE06": -36.2, "DD-PBE0": -35.6, "r²SCAN": -35.7, "PBEsol": -35.1, "PBEsol on the mesh": -29.7}, "axial_b_MHz": {"HSE06": -0.38, "DD-PBE0": -0.34, "r²SCAN": -0.37, "PBEsol": -0.29, "PBEsol on the mesh": -0.43}, "principal_values_in_HSE06_MHz": [-37.0, -36.0, -35.7], "axis_of_b_in_HSE06": "-0.47 -0.55 0.69"}, {"nucleus": "²⁹Si", "count": 2, "place_Å": "1.01 -1.45 1.39", "from_the_nearest_atom_with_the_most_spin_Å": 2.53, "neighbours": "4 Si at 2.35 to 2.47 Å and 1 Ge at 2.53 Å", "spin_on_each_atom": {"HSE06": 0.019, "DD-PBE0": 0.02, "r²SCAN": 0.015, "PBEsol": 0.02, "PBEsol on the mesh": 0.022}, "spin_in_its_sphere_in_HSE06": {"s": -0.002, "p": -0.007, "d": 0.008}, "isotropic_a_MHz": {"HSE06": 21.3, "DD-PBE0": 14.7, "r²SCAN": 20.6, "PBEsol": 8.46, "PBEsol on the mesh": 7.2}, "axial_b_MHz": {"HSE06": 0.69, "DD-PBE0": 0.5, "r²SCAN": 0.87, "PBEsol": 0.33, "PBEsol on the mesh": 0.34}, "principal_values_in_HSE06_MHz": [22.6, 21.0, 20.1], "axis_of_b_in_HSE06": "0.50 -0.59 0.63"}, {"nucleus": "²⁹Si", "count": 2, "caution": "Some of these results are doubtful; see the notes after them.", "place_Å": "3.68 -1.36 4.10", "from_the_nearest_atom_with_the_most_spin_Å": 5.24, "neighbours": "4 Si at 2.35 to 2.37 Å", "spin_on_each_atom": {"HSE06": 0.018, "DD-PBE0": 0.017, "r²SCAN": 0.018, "PBEsol": 0.016, "PBEsol on the mesh": 0.016}, "spin_in_its_sphere_in_HSE06": {"s": 0.001, "p": 0.004, "d": 0.001}, "isotropic_a_MHz": {"HSE06": -6.32, "DD-PBE0": -4.37, "r²SCAN": -6.03, "PBEsol": -2.79, "PBEsol on the mesh": -7.02}, "axial_b_MHz": {"HSE06": -1.61, "DD-PBE0": -1.52, "r²SCAN": -1.69, "PBEsol": -1.34, "PBEsol on the mesh": -1.34}, "principal_values_in_HSE06_MHz": [-9.55, -4.91, -4.5], "axis_of_b_in_HSE06": "-0.37 0.71 -0.61", "notes_on_the_results": {"caution": ["Between the one k-point and the mesh, PBEsol differs by over a third in this shell's largest hyperfine coupling, so every method is rough there."]}}], "agreement_between_methods": {"about": "Each is against HSE06. The overlap is 1 − Σ|s − s′|/Σ(|s| + |s′|) over all atoms, and is 1 where their spins are the same. The counts and the mean are over the shells above that have a principal value of 5 MHz or more in HSE06, and the mean is of the changes' sizes, in the principal value whose axis lies nearest to that of HSE06's largest.", "DD-PBE0": {"overlap_of_the_atoms'_spins": 0.95, "shells_with_the_same_sign_of_a": "8 of 8", "same_strongest_shell": true, "mean_change_in_the_largest_principal_value_percent": 14}, "r²SCAN": {"overlap_of_the_atoms'_spins": 0.97, "shells_with_the_same_sign_of_a": "7 of 8", "same_strongest_shell": true, "mean_change_in_the_largest_principal_value_percent": 6}, "PBEsol": {"overlap_of_the_atoms'_spins": 0.89, "shells_with_the_same_sign_of_a": "7 of 8", "same_strongest_shell": true, "mean_change_in_the_largest_principal_value_percent": 25}}, "host_crystal": {"space_group": "Fd-3m", "primitive_cell_Å": ["0.0000 2.7221 -2.7221", "-2.7221 -2.7221 0.0000", "0.0000 2.7221 2.7221"], "supercell_matrix": [[-3, -6, -3], [-3, 0, 3], [-3, 0, -3]], "nearest_image_Å": 16.3}, "run_times": ["a rough start in PBEsol or PBEsol+U, an HSE06 relaxation, and the couplings in HSE06 and then in the three other methods, and in PBEsol on a mesh, in VASP (217 atoms): 5,241 s on 32 vCPUs (AMD EPYC)."]}